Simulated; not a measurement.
{"formula": "Sr4YbF10", "space_group": "I4/mmm", "property": "band gap", "method": {"name": "HSE06, without phonons or spin–orbit coupling, but for the values that name the coupling", "program": "dft", "known_error": "In our tests on two compounds of divalent ytterbium, HSE06's gap without spin–orbit coupling was 0.3 and 0.85 eV narrower than the measured one."}, "notes": ["The change that spin–orbit coupling makes to the gap is from HSE06 made self-consistent with it.", "HSE06 puts ytterbium's filled 4f levels too high, so a gap that starts from them is too narrow, and far too narrow with the coupling.", "Coordinates of k are in the reciprocal axes of the conventional cell.", "The remaining notes are on the crystal's structure and ground state.", "r²SCAN binds trivalent Yb too weakly, by about 0.6 eV for each Yb atom beyond its usual error, and divalent YbCl₂ by 0.4, in our tests against measurement."], "caution": "The crystal's structure or ground state is in some doubt; see the notes after the results.", "structure": {"cell": {"a": 4.056, "c": 28.747}, "sites": [["Sr", "4e", 0, 0, 0.1993], ["Sr", "4e", 0, 0, 0.4021], ["Yb", "2a", 0, 0, 0], ["F", "4d", 0, 0.5, 0.25], ["F", "8g", 0, 0.5, 0.0471], ["F", "8g", 0, 0.5, 0.1485]], "relaxed_in": "r²SCAN", "starting_structure": "a guess, made by putting other elements into another crystal's structure, and relaxing or resizing it with learned potentials"}, "values": {"band_gap_eV": 2.24, "gap_type": "indirect", "valence_top_at": "zone-boundary point k = (0.5, 0.5, 0)", "conduction_bottom_at": "Γ", "least_direct_gap_eV": 2.3, "least_direct_gap_at": "Γ", "band_gap_with_spin_orbit_eV": 1.63, "least_direct_gap_with_spin_orbit_eV": 1.66}, "ground_state": {"method": "r²SCAN", "program": "dft", "energy_above_hull_meV_per_atom": 5, "band_gap_eV": 0.0, "band_gap_with_spin_orbit_eV": 0.0, "magnetic_order": "none"}, "notes_on_the_results": {"notes": ["The structure was relaxed as a metal's, since r²SCAN leaves it no gap.", "The remaining notes are on the crystal's structure and ground state.", "r²SCAN puts ytterbium's filled 4f states too high, which often closes a gap. In that functional the crystal's electrons nearly fill whole bands, so the real one may well be a semiconductor.", "Spin–orbit coupling takes the ground state's density of states at the Fermi level from 0.14 to 0.53 per eV per atom. So large a change may come from a sharp peak, and is then unreliable."]}, "run_times": {"this_property": ["HSE06 single point with band energies, 2 runs (15 atoms, bands at 6 k-points): 83 s (81 k-points) and 2.1 min (49 k-points) on 16 vCPUs.", "HSE06+SOC single point with band energies (15 atoms, 49 k-points, bands at 1 k-point): 1.9 min on 32 vCPUs (AMD EPYC).", "Together these used 2.0 vCPU-hours."]}}